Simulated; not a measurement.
{"formula": "In8Sn2Bi", "space_group": "C2/m", "property": "electric field gradients and quadrupole couplings", "method": {"name": "r²SCAN", "program": "dft", "known_error": "In our tests on 74 crystals, 83 quadrupole couplings of various elements lay typically 10% from the measured ones, and within 25% four times in five, though small ones can be far off."}, "notes": ["The gradients are for atoms at rest. Vzz is the tensor's principal value of largest size. A coupling is the size of eQVzz/h, for the isotope's tabulated quadrupole moment Q (Stone, IAEA, INDC(NDS)-0833, 2021, and for Bi arXiv:2503.19488). A site's number counts its element's sites in the structure's order. The gradients are calculated with harder PAW data than usual, which can change the gradients at elements other than Bi by about a tenth.", "Spin–orbit coupling is left out, which can move the gradients at and beside In, Sn and Bi. In our tests it moved some heavy elements' by next to nothing, and Bi's in Bi₂Se₃ by over half.", "The remaining notes are on the crystal's structure and ground state.", "r²SCAN puts grey tin, the reference for Sn, about 0.1 eV per atom too far below white tin, the metal (against the real difference in Mehl et al., arXiv:2010.07168). So a metal's formation energy can be about 0.1 eV too high for each Sn atom, as our fit to measured intermetallics also finds, with a wide scatter. That changes its energy above the hull only where elemental Sn is a competing phase."], "caution": "Some of these results are doubtful; see the notes after them.", "values": {"sites": {"In1": {"Vzz_1e21_V_per_m2": -7.73, "asymmetry": 0.08, "isotope": "115In", "quadrupole_coupling_size_MHz": 144, "highest_NQR_line_MHz": 24.0}, "In2": {"Vzz_1e21_V_per_m2": -6.41, "asymmetry": 0.54, "isotope": "115In", "quadrupole_coupling_size_MHz": 120, "highest_NQR_line_MHz": 19.5}, "In3": {"Vzz_1e21_V_per_m2": 3.6, "asymmetry": 0.64, "isotope": "115In", "quadrupole_coupling_size_MHz": 67.3, "highest_NQR_line_MHz": 10.8}, "Sn": {"Vzz_1e21_V_per_m2": -6.64, "asymmetry": 0.13}, "Bi": {"Vzz_1e21_V_per_m2": -29.2, "asymmetry": 0.64, "Vzz_axis": "towards a neighbouring In", "isotope": "209Bi", "quadrupole_coupling_size_MHz": 298, "highest_NQR_line_MHz": 48.0}}}, "structure": {"cell": {"a": 17.433, "b": 6.166, "c": 6.499, "beta": 118.61}, "sites": [["In", "4i", 0.1951, 0, 0.0147], ["In", "4i", 0.4169, 0, 1.0497], ["In", "8j", 0.0921, 0.249, 0.5176], ["Sn", "4i", 0.2648, 0, 0.5542], ["Bi", "2a", 0, 0, 0]], "relaxed_in": "r²SCAN", "starting_structure": "a calculated one from the Alexandria database"}, "ground_state": {"method": "r²SCAN", "program": "dft", "energy_above_hull_meV_per_atom": 82, "magnetic_order": "none"}, "notes_on_the_results": {"notes": ["At Bi, a coarser mesh of k-points changes the gradient by 6%.", "By Löwdin's projections, Bi's p orbital along the axis of Vzz holds 1.11 electrons, and the two across it 0.99 each on average. These counts move charge from anions to cations, so they compare only between sites with like neighbours, and to about 0.03 electron. In our tests an imbalance of under 0.2 electron followed the gradient poorly.", "At In1, In2, In3 and Sn, a coarser mesh of k-points may change the gradient by up to a quarter, or by 0.04 × 10²¹ V/m² where it is small.", "The remaining notes are on the crystal's structure and ground state.", "The crystal's relaxation moved far from the starting structure."]}, "run_times": {"this_property": ["r²SCAN single point with electric field gradients, 2 runs (11 atoms, 800 eV cutoff): 46 s (320 k-points) and 87 s (750 k-points) on 16 vCPUs (AMD EPYC).", "r²SCAN single point (11 atoms, 336 k-points): 54 s on 16 vCPUs (AMD EPYC).", "Together these used 50 vCPU-minutes."]}}